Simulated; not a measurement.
{"material": "amorphous Zr₆₃Ti₂₇Al₁₀", "family": "amorphous metals", "design": {"base": "Zr", "second": "Al", "second_percent": 10, "third": "Ti", "third_percent": 27, "fourth": null, "fourth_percent": 0}, "nominal_atomic_percent": {"Al": 10.0, "Ti": 27.0, "Zr": 63.0}, "method": "One cell of this glass, which learned potentials quenched from the melt and DFT then relaxed. One cell's values scatter about the glass's. So fast a quench leaves more disorder than a real glass has, and the composition may really crystallise or unmix. VASP then calculated the cells in r²SCAN at one k-point, without spin. A cell counts as relaxed if no force is over 0.15 eV/Å. A learned potential proposes how the ions follow a strain, and directions in which it slides are pinned. That can leave one cell's modulus a fifth too high. The moduli are Voigt's averages, an upper bound. Neighbours are counted within the mean of their solid-angle shells, and their means are over the atoms. The mean bond length is over all those pairs. The check against measurements used each kind of bond's median instead, and not this mean. The formation energy is from the elements' crystals and molecules, whose runs had their own cutoff and k-meshes, with no correction.", "check_against_measurements": {"summary": "Against measurements on amorphous metals, this method's mean error, and its root-mean-square error in a change, were: density 3% high and 9% (31 cases); Young's modulus 9% low and 17% (58 cases, and 2 with no value). Over amorphous materials of all sorts, they were 1% high and 2% for 50 bond lengths, and 1% high and 13% for 53 coordination numbers. No formation energy or thermal conductivity was compared. Magnetisations were compared almost only for alloys rich in Fe, Co and Ni. The spins start parallel, so a dilute alloy can keep a moment here and really be no ferromagnet, as Co₄₅Y₅₅ did, with 0.12 T.", "properties": {"density": {"bar": "missed, with an error in a change of 9%, against a bar of 5.5% and 80% for predicting no change", "least_change_taken_as_resolved": "10%"}, "Young's modulus": {"bar": "missed, with an error in a change of 17% (20% among films), against a bar of 11% and 81% for predicting no change", "least_change_taken_as_resolved": "22%"}}}, "atoms_in_the_cell": {"Al": 10, "Ti": 27, "Zr": 63}, "density_g_per_cm3": 5.798, "youngs_modulus_gpa": null, "mean_coordination": 12.16, "mean_bond_length_angstrom": 3.132, "formation_energy_ev_per_atom": 0.026, "bulk_modulus_gpa": null, "shear_modulus_gpa": null, "failures": [], "structure_from_the_learned_potential": {"cubic_cell_side_angstrom": 12.808, "positions_angstrom": {"Al": [[4.884, 7.243, 6.608], [4.807, 2.557, 12.138], [0.703, 8.438, 8.279], [3.012, 1.018, 8.323], [2.467, 8.256, 6.13], [8.053, 3.939, 3.04], [1.054, 3.858, 0.183], [1.37, 10.065, 10.244], [1.358, 5.036, 10.601], [6.863, 3.626, 8.888]], "Ti": [[10.696, 12.48, 11.621], [11.548, 4.908, 11.568], [3.366, 2.879, 4.154], [3.346, 11.886, 10.283], [10.428, 0.416, 6.282], [6.707, 9.179, 6.564], [2.874, 3.294, 6.703], [3.245, 5.576, 4.904], [3.125, 9.997, 12.526], [10.526, 0.886, 9.07], [2.351, 5.186, 2.272], [1.119, 10.527, 1.783], [5.262, 4.599, 6.72], [4.6, 7.77, 3.941], [7.368, 12.012, 2.358], [5.965, 2.983, 4.492], [8.391, 12.073, 9.872], [12.556, 6.069, 3.289], [3.107, 2.509, 1.419], [5.519, 10.627, 10.936], [5.968, 9.932, 0.93], [11.179, 11.514, 1.425], [11.684, 4.535, 1.532], [11.14, 2.869, 6.863], [11.782, 2.281, 11.043], [8.141, 1.242, 7.998], [4.345, 10.118, 5.663]], "Zr": [[0.89, 6.789, 0.44], [0.444, 0.085, 9.297], [0.686, 3.038, 8.67], [1.101, 12.197, 12.26], [5.511, 1.73, 6.955], [6.422, 7.947, 11.771], [1.269, 10.63, 4.596], [4.435, 12.539, 0.215], [8.182, 3.622, 6.107], [8.954, 11.036, 7.3], [0.632, 1.08, 6.162], [6.888, 2.06, 1.125], [10.362, 5.581, 6.077], [11.392, 10.61, 9.491], [11.913, 0.16, 3.753], [5.794, 0.881, 10.148], [0.792, 2.955, 3.369], [10.755, 3.165, 3.936], [3.982, 10.532, 2.81], [4.108, 7.568, 1.119], [12.482, 7.712, 5.681], [2.021, 10.999, 7.458], [9.759, 3.929, 9.138], [6.864, 9.265, 3.652], [5.498, 11.609, 8.029], [3.989, 3.66, 9.471], [2.792, 7.566, 10.83], [5.156, 4.577, 2.321], [9.372, 8.499, 5.342], [10.477, 7.035, 0.49], [1.835, 7.997, 3.262], [8.998, 6.474, 10.61], [8.952, 9.472, 1.598], [7.267, 6.655, 1.498], [7.751, 11.955, 12.475], [4.007, 9.13, 8.696], [9.211, 4.137, 0.367], [6.663, 4.653, 11.632], [3.657, 5.064, 12.373], [2.541, 5.986, 7.999], [0.566, 4.718, 5.802], [9.688, 6.355, 3.2], [11.825, 10.641, 6.508], [2.185, 1.907, 11.18], [5.393, 6.381, 9.368], [2.021, 0.237, 2.547], [6.919, 6.159, 4.69], [7.828, 6.365, 7.623], [6.659, 11.97, 5.39], [9.609, 1.155, 1.548], [12.389, 9.574, 12.57], [8.342, 1.254, 4.321], [9.556, 11.235, 4.101], [10.339, 8.177, 8.136], [12.174, 7.567, 10.676], [7.409, 9.051, 9.205], [12.418, 1.553, 0.997], [9.389, 9.499, 11.419], [3.373, 0.148, 5.447], [11.705, 9.073, 3.015], [5.05, 0.646, 3.098], [12.191, 5.693, 8.497], [8.599, 1.958, 11.06]]}}, "structure_relaxed_by_dft": {"cubic_cell_side_angstrom": 12.792, "positions_angstrom": {"Al": [[4.864, 7.238, 6.581], [4.909, 2.504, 12.151], [0.659, 8.397, 8.279], [3.014, 0.969, 8.35], [2.441, 8.298, 6.134], [8.218, 4.042, 3.057], [1.127, 3.917, 0.276], [1.287, 10.031, 10.235], [1.462, 4.837, 10.58], [6.863, 3.584, 8.77]], "Ti": [[10.565, 12.512, 11.581], [11.685, 5.013, 11.576], [3.431, 2.924, 4.195], [3.295, 11.76, 10.305], [10.592, 0.257, 6.314], [6.651, 9.203, 6.574], [2.852, 3.269, 6.738], [3.172, 5.637, 4.916], [3.2, 9.872, 12.503], [10.496, 0.879, 9.058], [2.461, 5.255, 2.318], [1.076, 10.479, 1.776], [5.194, 4.572, 6.607], [4.569, 7.751, 3.864], [7.546, 11.974, 2.402], [6.077, 2.811, 4.414], [8.247, 12.164, 9.899], [12.542, 5.967, 3.322], [3.218, 2.521, 1.456], [5.711, 10.747, 10.853], [5.955, 9.923, 0.905], [11.051, 11.501, 1.381], [11.644, 4.496, 1.532], [11.025, 2.748, 6.851], [11.739, 2.409, 11.021], [8.299, 1.32, 7.787], [4.311, 10.156, 5.662]], "Zr": [[0.944, 6.82, 0.441], [0.403, 0.152, 9.435], [0.668, 2.967, 8.63], [1.179, 12.1, 12.308], [5.526, 1.652, 6.902], [6.223, 7.998, 11.66], [1.154, 10.67, 4.622], [4.349, 12.487, 0.24], [8.123, 3.662, 6.076], [8.944, 11.075, 7.383], [0.68, 1.085, 6.156], [6.936, 2.164, 1.242], [10.326, 5.475, 5.904], [11.285, 10.618, 9.492], [11.905, 0.166, 3.665], [5.709, 0.86, 10.092], [0.85, 2.953, 3.334], [10.885, 3.097, 3.922], [3.931, 10.487, 2.782], [4.049, 7.573, 1.077], [12.454, 7.612, 5.688], [1.991, 10.974, 7.486], [9.705, 4.059, 9.13], [6.86, 9.262, 3.644], [5.444, 11.581, 8.005], [4.049, 3.627, 9.482], [2.587, 7.467, 10.764], [5.203, 4.605, 2.447], [9.283, 8.411, 5.541], [10.535, 7.029, 0.526], [1.798, 7.987, 3.283], [8.952, 6.606, 10.736], [8.9, 9.422, 1.57], [7.241, 6.668, 1.334], [7.549, 12.298, 12.49], [4.077, 9.091, 8.736], [9.236, 4.16, 0.25], [6.685, 4.669, 11.477], [3.749, 5.044, 12.387], [2.55, 5.99, 7.952], [0.548, 4.664, 5.788], [9.67, 6.608, 3.163], [11.75, 10.413, 6.6], [2.228, 1.874, 11.287], [5.285, 6.355, 9.347], [2.026, 0.258, 2.566], [6.91, 6.228, 4.679], [7.753, 6.29, 7.592], [6.705, 11.916, 5.34], [9.682, 1.248, 1.588], [12.265, 9.63, 12.485], [8.51, 1.198, 4.418], [9.602, 11.092, 4.161], [10.373, 7.923, 8.2], [12.01, 7.67, 10.669], [7.449, 8.902, 9.099], [12.479, 1.548, 0.921], [9.106, 9.705, 11.397], [3.343, 0.177, 5.423], [11.702, 9.021, 2.983], [5.087, 0.539, 3.04], [12.261, 5.621, 8.52], [8.443, 2.058, 10.983]]}}, "notes_on_the_results": {"why_null": "Values of youngs_modulus_gpa, bulk_modulus_gpa and shear_modulus_gpa that aren't known to be sound are left out."}, "run_times": ["melt and quench on the learned potential PET-MAD-S 1.6, 6 runs (100 atoms): 5,993 to 9,766 s each on 4 vCPUs (AMD EPYC, Intel Xeon).", "r²SCAN relaxation in VASP, 6 runs (100 atoms): 1,562 to 2,986 s each on 16 vCPUs (AMD EPYC, Intel Xeon).", "r²SCAN elastic constants in VASP, 6 runs (100 atoms): 2,040 to 3,092 s each on 16 vCPUs (AMD EPYC, Intel Xeon)."]}